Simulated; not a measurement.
{"material": "amorphous Sn₇₁Mg₂₂Ga₇ oxide", "family": "amorphous oxide semiconductors", "design": {"base": "Sn", "second": "Mg", "second_percent": 22, "third": "Ga", "third_percent": 7, "fourth": null, "fourth_percent": 0}, "nominal_atomic_percent": {"Ga": 2.55, "Mg": 8.01, "O": 63.57, "Sn": 25.87}, "method": "One cell of this glass, which learned potentials quenched from the melt and DFT then relaxed. One cell's values scatter about the glass's. Springs kept the hot anions from pairing. So fast a quench leaves more disorder than a real glass has, and the composition may really crystallise or unmix. VASP then calculated the cells in r²SCAN+rVV10 at one k-point, without spin. A cell counts as relaxed if no force is over 0.15 eV/Å. A learned potential proposes how the ions follow a strain or a field, and directions in which it slides are pinned. That can leave one cell's modulus a fifth too high. The moduli are Voigt's averages, an upper bound. Neighbours are counted within 1.32 times the cation's usual distance to its three nearest anions, and their means are over the cations. The mean bond length averages each kind of bond's median. The formation energy is from the elements' crystals and molecules, whose runs had their own cutoff and k-meshes, with no correction. The electrons' responses are plain r²SCAN's. The spectrum is of independent electrons on a finer mesh, with the empty bands raised by HSE06's shift. Tauc's line is fitted where α is 30,000 to 200,000 per cm, and no gap is given where it ends well below the cells' lowest transitions. The index is at 633 nm, from ε∞ in a finite field, with that spectrum's dispersion.", "check_against_measurements": {"summary": "Against measurements on dense films and bulk glasses of oxides and oxynitrides, this method's mean error, and its root-mean-square error in a change, were: density 1% low and 5% (45 cases); Young's modulus 18% low and 21% (29 cases); index 1% high and 3% (34 cases); dielectric constant κ 3% low and 37% (76 cases); Tauc gap 13% low and 23% (31 cases, and 1 with no value). Over amorphous materials of all sorts, they were 1% high and 2% for 50 bond lengths, and 1% high and 13% for 53 coordination numbers. No formation energy or thermal conductivity was compared.", "properties": {"density": {"bar": "met", "least_change_taken_as_resolved": "12%"}, "Young's modulus": {"bar": "missed, with an error in a change of 21% (23% among films), against a bar of 11% and 64% for predicting no change", "least_change_taken_as_resolved": "26%"}, "refractive index": {"bar": "missed, with an error in a change of 4.1% among films, against a bar of 3.5% and 19% for predicting no change", "least_change_taken_as_resolved": "7%"}, "dielectric constant κ": {"bar": "missed, with an error in a change of 37% (45% among films), against a bar of 15% and 90% for predicting no change", "least_change_taken_as_resolved": "57%"}, "mean bond length": {"bar": "missed, with an error in a change of 2.7% among films, against a bar of 2% and 22% for predicting no change", "least_change_taken_as_resolved": "4%"}, "mean coordination number": {"bar": "missed, with an error in a change of 13% (15% among films), against a bar of 10% and 69% for predicting no change", "least_change_taken_as_resolved": "17%"}}}, "atoms_in_the_cell": {"Ga": 2, "Mg": 8, "O": 63, "Sn": 26}, "density_g_per_cm3": 5.895, "youngs_modulus_gpa": 132.257, "mean_coordination": 5.611, "mean_bond_length_angstrom": 2.047, "formation_energy_ev_per_atom": -1.96, "bulk_modulus_gpa": 119.117, "shear_modulus_gpa": 50.29, "failures": [], "structure_from_the_learned_potential": {"cubic_cell_side_angstrom": 10.803, "positions_angstrom": {"Ga": [[9.589, 7.399, 3.347], [5.589, 10.479, 4.787]], "Mg": [[0.63, 7.654, 10.499], [6.843, 9.115, 1.893], [3.148, 5.045, 4.877], [7.326, 9.35, 7.652], [5.807, 6.521, 7.247], [1.737, 0.029, 10.166], [6.783, 1.084, 9.312], [8.824, 4.245, 3.687]], "O": [[5.269, 5.346, 0.567], [8.891, 8.436, 8.897], [9.459, 5.433, 7.431], [9.019, 2.203, 2.964], [10.382, 10.183, 3.699], [7.931, 9.361, 0.258], [3.919, 5.66, 6.907], [5.275, 7.45, 5.463], [3.128, 10.11, 8.953], [2.057, 4.276, 3.251], [2.643, 10.362, 1.158], [10.275, 7.544, 5.194], [5.712, 10.283, 8.51], [4.491, 4.345, 9.236], [7.733, 6.156, 3.863], [2.237, 8.182, 6.298], [6.912, 2.983, 9.787], [6.029, 1.383, 4.583], [0.596, 7.361, 8.453], [5.901, 1.886, 7.333], [7.728, 7.43, 6.749], [8.333, 0.208, 8.354], [2.069, 6.658, 0.789], [6.108, 2.952, 1.871], [9.719, 3.841, 9.786], [6.156, 7.697, 8.964], [10.212, 5.658, 2.831], [0.282, 9.612, 0.327], [6.481, 0.223, 2.202], [3.387, 7.25, 9.264], [0.675, 0.657, 5.819], [6.454, 4.646, 7.323], [8.193, 8.653, 3.351], [8.742, 2.888, 7.272], [10.149, 9.479, 6.877], [0.606, 4.157, 0.888], [2.812, 6.752, 3.906], [3.297, 3.765, 0.67], [10.264, 3.369, 4.832], [8.087, 4.397, 1.787], [1.59, 1.862, 0.015], [1.848, 4.99, 9.159], [3.324, 2.195, 7.962], [0.101, 0.318, 9.057], [9.731, 6.949, 0.312], [0.475, 2.647, 7.809], [4.086, 3.376, 5.412], [5.089, 9.244, 0.646], [4.098, 10.291, 5.896], [6.929, 9.7, 5.715], [7.844, 5.55, 10.038], [4.909, 9.405, 3.43], [0.949, 1.309, 2.714], [0.451, 7.957, 2.569], [1.412, 5.258, 6.19], [5.069, 1.277, 10.695], [6.93, 7.246, 1.357], [2.124, 9.591, 4.022], [7.108, 3.617, 4.572], [8.87, 0.964, 5.608], [8.531, 1.167, 0.032], [3.795, 1.816, 2.667], [4.947, 4.973, 3.373]], "Sn": [[2.019, 2.784, 1.871], [10.053, 0.79, 7.323], [10.676, 4.093, 6.589], [4.597, 3.673, 7.35], [7.99, 4.224, 8.598], [3.376, 5.574, 10.49], [6.449, 5.571, 2.235], [7.167, 7.858, 4.875], [7.349, 2.227, 5.931], [4.52, 0.179, 1.56], [10.357, 1.378, 4.206], [5.185, 3.028, 3.764], [1.418, 6.098, 2.612], [5.214, 3.304, 0.022], [0.623, 9.333, 5.362], [4.625, 8.879, 9.589], [7.776, 7.483, 10.339], [0.867, 3.307, 9.707], [1.036, 9.941, 2.286], [9.563, 5.019, 0.646], [2.207, 6.521, 7.593], [7.677, 1.714, 1.678], [9.38, 10.282, 10.073], [9.728, 7.477, 7.264], [3.608, 8.391, 4.75], [4.158, 0.476, 7.611]]}}, "structure_relaxed_by_dft": {"cubic_cell_side_angstrom": 10.765, "positions_angstrom": {"Ga": [[9.528, 7.367, 3.32], [5.607, 10.459, 4.779]], "Mg": [[0.642, 7.629, 10.417], [6.852, 9.157, 1.866], [3.186, 5.065, 4.825], [7.313, 9.29, 7.657], [5.833, 6.46, 7.222], [1.74, 0.019, 10.135], [6.554, 1.058, 9.137], [8.745, 4.236, 3.71]], "O": [[5.265, 5.351, 0.513], [8.862, 8.38, 8.844], [9.433, 5.371, 7.416], [8.807, 2.223, 3.088], [10.301, 10.141, 3.671], [7.877, 9.381, 0.202], [3.945, 5.63, 6.885], [5.235, 7.435, 5.415], [3.057, 10.001, 8.891], [2.043, 4.28, 3.268], [2.637, 10.322, 1.169], [10.244, 7.49, 5.165], [5.615, 10.206, 8.399], [4.468, 4.231, 9.21], [7.727, 6.14, 3.814], [2.228, 8.174, 6.262], [7.024, 2.798, 10.01], [6.027, 1.399, 4.556], [0.601, 7.319, 8.395], [5.843, 1.872, 7.335], [7.687, 7.347, 6.703], [8.256, 0.234, 8.45], [2.062, 6.638, 0.767], [6.055, 2.99, 1.872], [9.709, 3.816, 9.791], [6.151, 7.669, 8.917], [10.168, 5.617, 2.793], [0.317, 9.541, 0.304], [6.515, 0.346, 1.995], [3.389, 7.199, 9.213], [0.631, 0.664, 5.788], [6.448, 4.561, 7.395], [8.148, 8.654, 3.341], [8.688, 2.79, 7.325], [10.034, 9.444, 6.826], [0.635, 4.131, 0.894], [2.83, 6.766, 3.856], [3.296, 3.788, 0.738], [10.19, 3.364, 4.84], [8.064, 4.337, 1.758], [1.662, 1.851, 0.012], [1.862, 4.956, 9.111], [3.23, 2.168, 7.883], [0.138, 0.287, 8.979], [9.712, 6.934, 0.297], [0.481, 2.64, 7.78], [4.044, 3.358, 5.38], [5.067, 9.2, 0.626], [4.061, 10.256, 5.824], [6.914, 9.656, 5.732], [7.808, 5.51, 10.03], [4.934, 9.44, 3.367], [0.891, 1.324, 2.704], [0.441, 7.933, 2.569], [1.45, 5.259, 6.136], [4.912, 1.255, 10.56], [6.936, 7.248, 1.357], [2.093, 9.588, 3.989], [7.014, 3.701, 4.641], [8.785, 0.942, 5.611], [9.19, 1.179, 0.432], [3.772, 1.813, 2.659], [4.918, 4.989, 3.359]], "Sn": [[2.001, 2.775, 1.895], [9.969, 0.791, 7.308], [10.698, 4.091, 6.56], [4.548, 3.634, 7.31], [7.994, 4.137, 8.65], [3.369, 5.54, 10.448], [6.415, 5.553, 2.187], [7.128, 7.829, 4.848], [7.308, 2.255, 5.923], [4.515, 0.182, 1.546], [10.238, 1.372, 4.173], [5.158, 3.026, 3.744], [1.418, 6.095, 2.598], [5.157, 3.251, 0.051], [0.584, 9.314, 5.332], [4.601, 8.821, 9.542], [7.763, 7.464, 10.292], [0.889, 3.267, 9.674], [1.002, 9.924, 2.26], [9.575, 5.015, 0.684], [2.226, 6.513, 7.545], [7.73, 1.888, 1.492], [9.388, 10.3, 10.089], [9.684, 7.421, 7.227], [3.586, 8.413, 4.7], [4.025, 0.433, 7.557]]}}, "run_times": ["melt and quench on the learned potential PET-MAD-S 1.6 (with VASP's single points, to correct its pressure), 6 runs (99 to 101 atoms): 2,110 to 3,996 s each on 16 vCPUs (AMD EPYC, Intel Xeon).", "r²SCAN+rVV10 relaxation in VASP, 6 runs (99 to 101 atoms): 639 to 4,083 s each on 16 vCPUs (AMD EPYC, Intel Xeon).", "r²SCAN response to a field in VASP, 4 runs (99 to 101 atoms): 1,546 to 2,285 s each on 16 vCPUs (AMD EPYC).", "r²SCAN+rVV10 force constants in VASP, 4 runs (99 to 101 atoms): 1,203 to 2,243 s each on 16 vCPUs (AMD EPYC).", "r²SCAN+rVV10 elastic constants in VASP, 6 runs (99 to 101 atoms): 1,570 to 3,968 s each on 16 vCPUs (AMD EPYC).", "HSE06 levels in VASP, 4 runs (99 to 101 atoms): 211 to 387 s each on 16 vCPUs (AMD EPYC).", "r²SCAN optical spectrum in VASP, 4 runs (99 to 101 atoms): 1,174 to 2,120 s each on 16 vCPUs (AMD EPYC)."]}